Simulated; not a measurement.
{"material": "amorphous In₆Te₇₆Se₁₈", "family": "selector and phase-change alloys", "design": {"base": "Te", "second": "In", "second_percent": 6, "third": "Se", "third_percent": 18, "fourth": null, "fourth_percent": 0}, "nominal_atomic_percent": {"In": 6.0, "Se": 18.0, "Te": 76.0}, "method": "One cell of this glass, which learned potentials quenched from the melt and DFT then relaxed. One cell's values scatter about the glass's. The melts were cooled under a load, which was chosen to bring six trial glasses near their measured densities. So fast a quench leaves more disorder than a real glass has, and the composition may really crystallise or unmix. VASP then calculated the cells in r²SCAN+rVV10 at one k-point, without spin. A cell counts as relaxed if no force is over 0.15 eV/Å. A learned potential proposes how the ions follow a strain or a field, and directions in which it slides are pinned. That can leave one cell's modulus a fifth too high. The moduli are Voigt's averages, an upper bound. Neighbours are counted within 0.4 Å of the sum of their covalent radii but not across four-membered rings, and their means are over the atoms. The mean bond length averages each kind of bond's median. The formation energy is from the elements' crystals and molecules, whose runs had their own cutoff and k-meshes, with no correction. The electrons' responses are plain r²SCAN's. The spectrum is of independent electrons on a finer mesh, with the empty bands raised by HSE06's shift. Tauc's line is fitted where α is 100,000 to 400,000 per cm. The index is at 1550 nm, from that spectrum alone. The index leaves out the defects' absorption, below the Tauc gap or under 0.25 eV in r²SCAN. A nearly gapless cell's index can be a fifth from the others'.", "check_against_measurements": {"summary": "Against measurements on chalcogenide films and glasses, this method's mean error, and its root-mean-square error in a change, were: density 3% low and 4% (32 cases, and 1 with no value); Young's modulus 14% low and 20% (32 cases); index 7% high and 11% (18 cases); dielectric constant κ 4% high and 24% (8 cases, and 2 with no value); Tauc gap 22% low and 29% (27 cases). Over amorphous materials of all sorts, they were 1% high and 2% for 50 bond lengths, and 1% high and 13% for 53 coordination numbers. Between like materials the Tauc gap did no better than predicting no change. There were too few cases to judge dielectric constant κ. No formation energy or thermal conductivity was compared.", "properties": {"density": {"bar": "met", "least_change_taken_as_resolved": "10%"}, "Young's modulus": {"bar": "missed, with an error in a change of 20%, against a bar of 13% and 44% for predicting no change", "least_change_taken_as_resolved": "22%"}, "refractive index": {"bar": "missed, with an error in a change of 11%, against a bar of 3.5% and 22% for predicting no change", "least_change_taken_as_resolved": "13%"}, "mean bond length": {"bar": "missed, with an error in a change of 2.7% among films, against a bar of 2% and 22% for predicting no change", "least_change_taken_as_resolved": "4%"}, "mean coordination number": {"bar": "missed, with an error in a change of 13% (15% among films), against a bar of 10% and 69% for predicting no change", "least_change_taken_as_resolved": "17%"}}, "failed": {"Tauc gap, between like materials": "an error in a change of 29%, against a bar of 9% and 24% for predicting no change"}}, "atoms_in_the_cell": {"In": 6, "Se": 18, "Te": 76}, "density_g_per_cm3": 5.547, "youngs_modulus_gpa": 18.822, "mean_coordination": 2.4, "mean_bond_length_angstrom": 2.773, "formation_energy_ev_per_atom": 0.032, "bulk_modulus_gpa": 16.067, "shear_modulus_gpa": 7.213, "failures": [], "structure_from_the_learned_potential": {"cubic_cell_side_angstrom": 15.004, "positions_angstrom": {"In": [[9.173, 5.607, 12.486], [14.607, 0.115, 13.188], [1.451, 2.766, 11.749], [3.649, 5.433, 9.219], [3.418, 0.034, 12.515], [11.993, 2.755, 13.293]], "Se": [[9.427, 2.812, 12.006], [14.406, 10.495, 2.472], [12.454, 13.73, 8.803], [6.834, 5.416, 4.425], [1.879, 0.321, 4.791], [9.391, 5.64, 9.784], [6.236, 0.196, 1.14], [15.001, 13.42, 0.143], [3.185, 13.695, 14.745], [11.074, 3.136, 0.748], [5.797, 4.603, 10.423], [1.265, 4.4, 9.726], [6.459, 8.682, 3.036], [3.777, 2.55, 12.816], [2.435, 8.136, 3.344], [11.679, 5.559, 13.46], [1.119, 0.15, 11.072], [14.719, 2.67, 13.825]], "Te": [[2.893, 10.973, 12.757], [6.615, 7.468, 7.241], [0.093, 11.358, 12.728], [10.486, 11.012, 6.826], [7.812, 0.752, 9.337], [1.243, 9.723, 6.594], [13.089, 6.575, 4.575], [3.973, 6.595, 6.648], [14.835, 8.139, 14.222], [8.637, 11.574, 10.873], [3.449, 8.152, 10.437], [4.977, 0.915, 9.145], [12.613, 6.044, 11.005], [4.656, 13.602, 7.106], [0.335, 8.298, 8.864], [12.445, 3.158, 10.425], [9.359, 8.071, 9.074], [5.542, 13.38, 3.268], [7.494, 2.037, 13.563], [9.237, 0.179, 5.718], [12.473, 13.556, 0.778], [14.745, 14.501, 3.659], [11.774, 8.608, 13.704], [10.806, 4.583, 4.618], [11.474, 8.226, 7.167], [9.052, 8.583, 12.759], [6.455, 0.353, 5.001], [14.982, 5.994, 1.019], [12.735, 0.011, 6.611], [4.619, 11.402, 5.274], [7.96, 10.834, 5.637], [14.669, 10.797, 9.992], [4.64, 2.069, 1.834], [1.394, 11.513, 3.702], [8.342, 13.012, 15.002], [9.207, 1.448, 1.135], [9.484, 5.932, 1.591], [11.453, 11.053, 10.516], [3.615, 10.848, 2.023], [8.206, 3.324, 5.05], [12.309, 7.27, 2.024], [3.319, 9.091, 14.718], [11.133, 0.469, 10.173], [4.84, 2.923, 7.159], [3.313, 12.266, 9.231], [6.588, 5.214, 13.561], [6.029, 9.16, 10.878], [12.539, 10.851, 4.433], [7.957, 14.383, 12.58], [8.15, 13.092, 8.627], [4.206, 6.66, 2.193], [8.492, 7.454, 3.857], [1.199, 6.578, 5.132], [2.059, 3.976, 4.735], [14.444, 2.011, 7.446], [2.332, 0.579, 1.245], [14.491, 11.859, 6.459], [11.371, 3.766, 7.259], [8.758, 11.902, 3.196], [5.136, 13.288, 11.089], [10.732, 14.95, 3.319], [1.604, 0.304, 7.378], [11.801, 11.387, 13.263], [10.51, 9.874, 2.49], [6.314, 11.091, 14.629], [0.544, 3.237, 2.555], [2.623, 5.016, 0.432], [7.146, 4.167, 8.275], [7.655, 8.772, 0.248], [13.223, 1.864, 3.446], [5.835, 9.944, 8.212], [0.423, 6.399, 12.011], [6.827, 4.835, 1.318], [11.779, 14.728, 13.067], [13.143, 5.834, 7.874], [3.305, 6.555, 12.847]]}}, "structure_relaxed_by_dft": {"cubic_cell_side_angstrom": 15.233, "positions_angstrom": {"In": [[9.114, 5.531, 12.615], [14.651, 0.147, 13.459], [1.092, 2.912, 11.902], [3.62, 5.765, 9.43], [3.203, 0.061, 12.37], [11.863, 2.699, 13.464]], "Se": [[9.328, 2.705, 12.29], [14.55, 11.141, 2.848], [12.794, 14.05, 8.869], [7.262, 5.659, 4.485], [2.752, 1.155, 4.537], [9.516, 5.62, 9.953], [6.134, 0.152, 0.961], [14.965, 13.751, 0.292], [2.894, 14.422, 14.867], [11.177, 2.678, 0.829], [5.715, 4.792, 10.626], [1.244, 4.649, 9.951], [7.309, 8.9, 3.079], [3.482, 2.584, 13.088], [3.462, 8.749, 3.243], [11.559, 5.447, 13.767], [0.813, 0.28, 11.206], [14.721, 2.735, 14.055]], "Te": [[2.809, 11.326, 13.033], [6.55, 7.589, 7.17], [15.194, 11.497, 13.042], [10.545, 10.997, 7.313], [7.831, 0.736, 9.501], [1.091, 9.756, 6.98], [13.396, 6.497, 5.156], [3.967, 6.605, 6.729], [14.984, 8.229, 14.538], [8.718, 11.736, 10.983], [3.434, 8.526, 10.498], [5.022, 0.959, 9.183], [12.683, 5.951, 11.352], [4.67, 13.748, 7.156], [0.192, 8.501, 9.415], [12.711, 3.015, 10.673], [9.359, 8.074, 9.305], [5.416, 13.37, 3.288], [7.533, 1.743, 13.92], [8.87, 15.202, 5.801], [12.411, 13.866, 0.744], [1.28, 15.075, 2.761], [11.833, 8.656, 13.808], [11.064, 4.062, 4.926], [11.522, 8.239, 7.489], [9.176, 8.555, 12.781], [6.224, 0.26, 4.888], [0.651, 6.75, 1.529], [13.104, 15.221, 6.613], [4.572, 11.549, 5.377], [8.259, 11.218, 5.752], [14.8, 11.063, 10.316], [4.864, 2.24, 1.689], [1.503, 11.618, 4.253], [8.219, 13.041, 15.143], [9.131, 1.183, 1.038], [10.027, 5.528, 1.623], [11.597, 11.348, 10.71], [3.207, 11.077, 2.004], [8.374, 3.467, 5.31], [12.822, 7.138, 2.428], [3.298, 9.198, 14.698], [11.342, 0.434, 10.258], [4.949, 2.996, 7.218], [3.053, 12.604, 9.21], [6.595, 5.228, 13.869], [6.113, 9.488, 10.954], [12.875, 11.021, 4.864], [8.031, 14.299, 12.66], [8.412, 13.383, 8.715], [4.951, 7.172, 1.996], [9.24, 7.479, 3.84], [0.904, 6.901, 5.227], [1.731, 4.251, 4.567], [14.853, 2.031, 7.236], [2.407, 1.583, 0.408], [14.849, 12.148, 6.771], [11.671, 3.534, 7.658], [9.093, 11.786, 3.182], [4.908, 13.471, 11.122], [10.299, 14.407, 3.595], [1.889, 0.48, 6.876], [11.855, 11.408, 13.5], [11.277, 9.557, 2.721], [6.395, 10.904, 14.861], [15.138, 3.647, 2.566], [2.962, 5.514, 0.517], [7.125, 4.203, 8.52], [8.094, 8.832, 0.18], [14.135, 1.161, 3.252], [5.955, 10.084, 8.233], [0.208, 6.48, 12.41], [7.371, 4.725, 1.275], [11.857, 14.859, 13.21], [13.202, 5.802, 8.216], [3.306, 6.969, 12.894]]}}, "run_times": ["melt and quench on a learned NEP in LAMMPS, and an anneal on PET-MAD-S 1.6, 6 runs (100 atoms): 696 to 801 s each on 4 vCPUs (Intel Xeon).", "r²SCAN+rVV10 relaxation in VASP, 6 runs (100 atoms): 930 to 3,211 s each on 16 vCPUs (AMD EPYC, Intel Xeon).", "r²SCAN response to a field in VASP, with no result, 3 runs: 97 to 6,772 s each on 16 vCPUs (AMD EPYC, Intel Xeon).", "r²SCAN+rVV10 elastic constants in VASP, 6 runs (100 atoms): 650 to 1,939 s each on 16 vCPUs (AMD EPYC, Intel Xeon).", "HSE06 levels in VASP, 4 runs (100 atoms): 207 to 295 s each on 16 vCPUs (AMD EPYC, Intel Xeon).", "r²SCAN optical spectrum in VASP, 4 runs (100 atoms): 684 to 1,060 s each on 16 vCPUs (AMD EPYC, Intel Xeon).", "r²SCAN response to a field in VASP (100 atoms): 3,547 s on 16 vCPUs (AMD EPYC).", "r²SCAN+rVV10 force constants in VASP (100 atoms): 760 s on 16 vCPUs (AMD EPYC)."]}